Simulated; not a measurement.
{"formula": "La4CoPt", "space_group": "C2/c", "property": "orbital make-up of the electronic states", "method": {"name": "r²SCAN, with Löwdin's projections of the states", "program": "our DFT code", "known_error": "In our tests on 61 crystals, our DFT code and VASP agreed within 0.05 eV on a centre and 1 point on a share nine times in ten, but another choice of orbitals often changes a share by 10 to 60% of itself, and typically moves a centre by 0.1 eV, or by 0.3 for an early metal's d and 0.7 for a metal's p."}, "notes": ["Our DFT code projects the states on free atoms' orbitals, made orthogonal by Löwdin's method, and our own script averages over energy, so counts and shares are approximate.", "A shell's centre is the mean energy of the middle 80% of its filled states, over all its element's atoms, and its marks are the means around their 10% and 90% points. Its count includes its share of the bonds, so a formally empty shell has one too.", "Energies are from the Fermi level, and states are counted down to −12 eV, or −17 for La 5d. A shell may have gaps between its marks, so its centre is a mean and needn't be a level. Weight in a distant band can pull a mark far out, and the centre too.", "Densities of states are of both spins, and are converged to about 5%, except beside narrow peaks and in dips. Those at the Fermi level are averaged over about 0.1 eV, so beside a steep edge they take in its tail.", "The rest of the states lies in shells that aren't named, such as most elements' outer s, or in no orbital, as between the atoms. Most metals' empty p shells aren't projected on, so their neighbours' counts and shares take in part of that weight.", "The d shell of La is wide enough to take in part of the neighbours' states, so its weight in the filled states and at the Fermi level can be too high.", "The f shell of La is empty in the free atom, so its count is mixed in from other states, and its weight in the filled states and at the Fermi level depends much on the projection.", "These states are calculated without spin–orbit coupling, which would split Pt 5d.", "The remaining notes are on the crystal's structure and ground state.", "r²SCAN puts the magnetic metals Cr, Fe and Co too low in energy beside many of their compounds, so one that has been made can seem unstable, most of all where that element is among its competing phases."], "caution": "The crystal's structure or ground state is in some doubt; see the notes after the results.", "structure": {"cell": {"a": 9.111, "b": 14.015, "c": 7.168, "beta": 128.79}, "sites": [["La", "8f", 0.1752, 0.2394, 0.183], ["La", "8f", 0.2424, 0.0072, 0.7963], ["Co", "4e", 0, 0.1174, 0.25], ["Pt", "4e", 0, 0.626, 0.25]], "relaxed_in": "r²SCAN", "starting_structure": "a calculated one from the Alexandria database"}, "values": {"filled_shells": {"La 5d": {"electrons_per_atom": 2.2, "centre_eV": -1.77, "lower_mark_eV": -3.9, "upper_mark_eV": -0.3}, "La 4f": {"electrons_per_atom": 0.2, "centre_eV": -1.79, "lower_mark_eV": -3.8, "upper_mark_eV": -0.2}, "Co 3d": {"electrons_per_atom": 7.9, "centre_eV": -1.88, "lower_mark_eV": -2.3, "upper_mark_eV": -1.3}, "Pt 5d": {"electrons_per_atom": 8.8, "centre_eV": -3.73, "lower_mark_eV": -3.9, "upper_mark_eV": -3.3}}, "states_at_the_fermi_level_per_eV_per_atom": 0.92, "mean_states_per_eV_per_atom_in_ranges_from_the_fermi_level": {"−1.5 to 0 eV": 0.76, "−0.3 to 0 eV": 0.78, "0 to 0.3 eV": 1.0, "0 to 1.5 eV": 1.37}, "shares_at_the_fermi_level_percent": {"La 5d": 69, "La 4f": 7, "Co 3d": 6, "Pt 5d": 3, "the rest": 15}, "states_at_the_fermi_level_per_eV_per_atom_of_its_element": {"La 5d": 0.95, "La 4f": 0.099, "Co 3d": 0.32, "Pt 5d": 0.17}}, "ground_state": {"method": "r²SCAN", "program": "our DFT code", "energy_above_hull_meV_per_atom": 72, "magnetic_order": "none"}, "notes_on_the_results": {"notes": ["Within 1.5 eV of the Fermi level the density of states, per eV and atom and averaged over about 0.1 eV, is highest (1.83) at +1.40 eV. Within 1.5 eV of the Fermi level it is lowest (0.54) at −1.35 eV.", "The remaining notes are on the crystal's structure and ground state.", "The crystal's relaxation moved far from the starting structure."]}, "run_times": {"this_property": ["Our DFT code, r²SCAN single point with density of states (12 atoms, 6×6×6 k-mesh, 11×11×11 k-mesh for the density of states): 2.0 min on 16 vCPUs (Intel Xeon)."]}}